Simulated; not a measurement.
{"formula": "AgBiO2", "space_group": "P2_1/m", "property": "effective masses", "method": {"name": "r²SCAN+rVV10 without spin–orbit coupling or phonons, as the bare bands' conductivity masses, averaged over each edge's carriers at 300 K", "program": "The DFT code and BoltzTraP2 26.3.1"}, "notes": ["The layers lie in the bc plane.", "A carrier's mass is the harmonic mean over directions.", "The distance to the next band is the least at one k-point, among the states within 0.1 eV of the edge.", "Spin–orbit coupling on its heavy atoms can change the masses markedly.", "Coordinates of k are in the reciprocal axes of the conventional cell.", "The remaining notes are on the crystal's structure and ground state.", "r²SCAN+rVV10 puts Cu's and Ag's filled d levels too high, so such a compound's gap is typically 0.8 to 1.5 eV too narrow, and can close.", "With spin–orbit coupling a gap in r²SCAN+rVV10 is usually too narrow, so it needn't be nearer the real one than the gap without."], "caution": "Some of these results are doubtful; see the notes after them.", "values": {"electron_mass_mₑ": 0.51, "electron_masses_by_direction_mₑ": {"along b": 0.36, "at 3° from a": 0.44, "at 3° from the normal to the ab plane": 1.2}, "electron_mass_within_layers_mₑ": 0.55, "electron_density_of_states_mass_mₑ": 0.87, "effective_density_of_conduction_states_at_300_K_per_cm3": 2e+19, "conduction_bottom_at": "near k = (0.38, 0, 0.14)", "distance_to_the_next_conduction_band_eV": 0.62, "hole_mass_mₑ": 3.5, "hole_masses_by_direction_mₑ": {"at 17° from c": 2.3, "at 17° from the normal to the bc plane": 4.4, "along b": 5.2}, "hole_mass_within_layers_mₑ": 3.3, "hole_density_of_states_mass_mₑ": 9.5, "effective_density_of_valence_states_at_300_K_per_cm3": 7.3e+20, "valence_top_at": "zone-boundary point k = (0.5, 0, 0)", "distance_to_the_next_valence_band_eV": 0.2}, "structure": {"cell": {"a": 5.816, "b": 3.49, "c": 6.735, "beta": 101.22}, "sites": [["Ag", "2e", 0.1952, 0.25, 0.092], ["Bi", "2e", 0.7326, 0.25, 0.3838], ["O", "2e", 0.0933, 0.25, 0.3735], ["O", "2e", 0.3113, 0.25, 0.8201]], "relaxed_in": "r²SCAN+rVV10", "starting_structure": "a calculated one from the Alexandria database"}, "ground_state": {"method": "r²SCAN+rVV10", "program": "dft", "energy_above_hull_meV_per_atom": 48, "magnetic_order": "none"}, "notes_on_the_results": {"notes": ["HSE06 puts the valence top near k = (0, 0.12, 0), so the holes' masses may differ from these.", "The remaining notes are on the crystal's structure and ground state.", "Another structure of this formula, one from the Materials Project in space group P2_1/m too but with its atoms arranged differently, lies 22 meV per atom below the crystal."], "on_the_method": {"known_error": "We have no test on bands as narrow as its holes', whose masses depend strongly on the functional, and whose real carriers often hop as small polarons."}}, "run_times": {"this_property": ["r²SCAN+rVV10 single point with band energies, 2 runs (8 atoms, 72 k-points): 6 s (bands at 2 k-points) and 15 s (bands at 116 k-points) on 4 vCPUs (AMD EPYC).", "r²SCAN+rVV10 single point with band energies, 4 runs (8 atoms, 72 k-points): from 9 s (bands at 288 k-points) to 10 s (bands at 257 k-points) on 16 vCPUs (AMD EPYC), summing to 37 s.", "BoltzTraP2, band interpolation and Boltzmann transport (8 atoms, 6 bands, 621 irreducible k-points): 9 s on 4 vCPUs (Intel Xeon).", "Together these used 12 vCPU-minutes."]}}